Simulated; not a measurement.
{"formula": "CaZn2As2", "space_group": "P-3m1", "property": "electronic permittivity and Born charges", "method": {"name": "HSE06 perturbation theory, with the ions held, on the structure from r²SCAN", "program": "dft", "known_error": "In our tests of HSE06 on 19 crystals without moments, the electronic permittivity was typically 2% from the measured one, and at worst 35% too low."}, "notes": ["The indices and the reflectance, at normal incidence, hold well below the gap and above the vibrations, and the polarisability is by Clausius and Mossotti's relation. A single permittivity is a mean over directions, and the single index and the reflectance follow from the mean electronic permittivity. The principal indices are listed lowest first, and the birefringence is their spread.", "Tensors have x along a and y in the plane of a and b, and a Born tensor is that of the atom at its site's listed position, with a row for each direction of the field.", "The structure's stability wasn't tested in HSE06."], "caution": "Some of these results are doubtful; see the notes after them.", "structure": {"cell": {"a": 4.146, "c": 6.988}, "sites": [["Ca", "1a", 0, 0, 0], ["Zn", "2d", "1/3", "2/3", 0.3692], ["As", "2d", "1/3", "2/3", 0.7404]], "relaxed_in": "r²SCAN", "starting_structure": "a measured one from the Crystallography Open Database"}, "values": {"electronic_permittivity": 10.2, "refractive_index": 3.19, "principal_refractive_indices": [3.132, 3.213, 3.213], "birefringence": 0.081, "reflectance_below_the_gap": 0.273, "electronic_polarisability_Å3_per_formula_unit": 18.7, "electronic_permittivity_tensor": [[10.3, 0, 0], [0, 10.3, 0], [0, 0, 9.81]], "born_charges_e": [{"site": "Ca", "mean": 2.61, "tensor": [[2.24, 0, 0], [0, 2.24, 0], [0, 0, 3.34]]}, {"site": "Zn", "mean": 1.87, "tensor": [[2.01, 0, 0], [0, 2.01, 0], [0, 0, 1.59]]}, {"site": "As", "mean": -3.18, "tensor": [[-3.13, 0, 0], [0, -3.13, 0], [0, 0, -3.26]]}]}, "ground_state": {"method": "r²SCAN", "program": "dft", "energy_above_hull_meV_per_atom": 0, "magnetic_order": "none"}, "notes_on_the_results": {"notes": ["Where the gap without exact exchange is narrow or closed, as it is here, HSE06's electronic permittivity can be far off.", "The remaining notes are on the crystal's structure and ground state.", "At its size, the gap in r²SCAN is typically 20 to 40% too narrow, by our tests, and can be under half the real one."]}, "run_times": {"this_property": ["HSE06 single point (5 atoms, 108 k-points): 15 s on 16 vCPUs (AMD EPYC).", "HSE06 DFPT permittivity and Born charges with their ground state (5 atoms, 108 k-points, 2,688-point k-mesh for the field's response in a reduced basis, 18-point k-mesh for the exact exchange in that response): 21 min on 32 vCPUs (AMD EPYC).", "Together these used 11 vCPU-hours."]}}